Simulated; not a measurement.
{"formula": "TaGa3", "space_group": "I4/mmm", "property": "surface energy and work function", "of": {"face": "(0 0 1)", "terminations": ["TaGa, with 2 Ga at 2.17 Å beneath it as cut", "2 Ga, with TaGa at 2.17 Å beneath it as cut"]}, "method": {"name": "r²SCAN on a slab", "program": "dft", "known_error": "In our r²SCAN tests, work functions were 0.2 eV too low on average and up to 0.7 (37 faces of 16 crystals), and five elements' mean surface energies within 21% of measurement; compounds' are untested."}, "notes": ["The surface stress is rough: in our test on one face of a metal, it went from 0.8 to 1.9 N/m with the mesh and the thickness.", "The cut breaks 27.9 Ga–Ga (2.88 Å) and 27.9 Ta–Ga (2.88 Å) bonds per nm², for the two new faces together.", "The slab's two sides differ, so its energy and stress are their means, and any pair of numbers is in the order of the terminations.", "The slab is bare and stoichiometric. A learned potential (PET-OMat) chose its cut and starting positions, from which r²SCAN relaxed it, with its middle held. A reconstruction may have been missed, and no other thickness was tried.", "The values leave out spin–orbit coupling."], "structure": {"cell": {"a": 3.789, "c": 8.668}, "sites": [["Ta", "2a", 0, 0, 0], ["Ga", "2b", 0, 0, 0.5], ["Ga", "4d", 0, 0.5, 0.25]], "relaxed_in": "r²SCAN", "starting_structure": "a calculated one from the Materials Project", "slab": {"atoms": 16, "thickness_A": 17.3, "surface_cell": {"a": 3.79, "b": 3.79, "gamma": 90.0}}}, "values": {"mean_surface_energy_J_per_m2": 1.36, "work_function_eV": [4.36, 4.59], "mean_tensile_surface_stress_averaged_over_directions_N_per_m": 3.9, "outer_atoms_move_out_from_slab_middle_A": [{"Ta": -0.06, "Ga": 0.44}, {"Ga": 0.13}]}, "ground_state": {"method": "r²SCAN", "program": "dft", "energy_above_hull_meV_per_atom": 5, "magnetic_order": "none"}, "run_times": {"this_property": ["The learned potential PET-OMat, first guess at the structure, which DFT may not use (4 atoms): 14 s on 4 vCPUs (AMD EPYC).", "The learned potential PET-OMat, screening and relaxations of candidate slabs, 3 runs (at most 112 atoms): from 27 s (1 face) to 2.1 min (13 faces) on 16 vCPUs (AMD EPYC), summing to 3.1 min.", "r²SCAN relaxation in a fixed cell, 2 runs (cell with vacuum): 48 s (16 atoms, 100 k-points, 5 steps) and 2.6 min (28 atoms, 56 k-points, 6 steps) on 4 vCPUs (Intel Xeon).", "r²SCAN relaxation in a fixed cell (32 atoms, 40 k-points, cell with vacuum, 5 steps): 4 s on one H100 GPU.", "r²SCAN single point (28 atoms, 121 k-points, cell with vacuum): 4 s on one H100 GPU.", "r²SCAN single point, 5 runs: from 14 s (4 atoms, 15×15×15 k-mesh) to 2.0 min (32 atoms, 88 k-points, cell with vacuum) on 4 vCPUs, summing to 3.9 min.", "Together these used 79 vCPU-minutes and 8 s of an H100.", "These runs were for 3 cuts of its faces together."]}}